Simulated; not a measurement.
{"formula": "WFeB2", "space_group": "Pnma", "property": "magnetic ground state among collinear orders", "method": {"name": "r²SCAN", "program": "dft", "known_error": "On metals of V to Ni other than oxides and halides in our tests, it told rightly whether a magnet has a net moment or is an antiferromagnet in 82 of 96, made strong magnets' net moments 14% too large on average, and gave moments to 13 of 22 that have no magnetic order. Its competing phases and elements may have used any of our builds. Put on one zero, their energies agreed within 0.13 meV per atom in nine of ten, but about one magnetic run in fifty ended in another state."}, "notes": ["The moments are spins alone, and a site's is that within a sphere whose radius is about 0.4 of its atom's shortest bond.", "The values with spin–orbit coupling rest on a further run, with no atom moved and the spins started along c. All the others leave it out.", "r²SCAN puts the magnetic metals Cr, Fe and Co too low in energy beside many of their compounds, so one that has been made can seem unstable, most of all where that element is among its competing phases.", "Plain r²SCAN's moments in the antiferromagnetic metals that we tested were about right where the measured ones are large, but 1 to 2 μB too high where those are about 2 μB or less. Plain r²SCAN also gives moments, small or large, to many metals that have no magnetic order."], "caution": "Some of these results are doubtful; see the notes after them.", "structure": {"cell": {"a": 6.062, "b": 3.008, "c": 8.111}, "sites": [["W", "4c", 0.1322, 0.25, 0.124], ["Fe", "4c", 0.4904, 0.25, 0.8861], ["B", "4c", 0.1619, 0.25, 0.8267], ["B", "4c", 0.2465, 0.25, 0.4202]], "relaxed_in": "r²SCAN", "starting_structure": "a calculated one from the Alexandria database"}, "values": {"magnetic_order": "antiferromagnetic", "kind_of_order_is_decided_in_this_method": true, "net_moment_μB_per_formula_unit": 0.0, "site_moments_μB": {"Fe": [1.85, -1.85]}, "with_spin_orbit": {"sizes_of_spin_moments_μB": {"Fe": 1.84}}, "without_it_on_the_same_k_points": {"sizes_of_spin_moments_μB": {"Fe": 1.84}}, "list_of_orders": [{"order": "the ground state's order (spins opposed in none of the Fe–Fe pairs at 2.38 Å and all at 3.75 Å)", "energy_meV_per_magnetic_atom": -21}, {"order": "parallel spins", "energy_meV_per_magnetic_atom": 0}, {"order": "spins opposed in none of the Fe–Fe pairs at 2.38 Å and half at 3.75 Å", "energy_meV_per_magnetic_atom": 2.5}, {"order": "spins opposed in half of the Fe–Fe pairs at 2.38 Å and half at 3.75 Å", "energy_meV_per_magnetic_atom": 71}, {"order": "spins opposed in all of the Fe–Fe pairs at 2.38 Å and all at 3.75 Å (1.3 μB on Fe)", "energy_meV_per_magnetic_atom": 161}]}, "ground_state": {"method": "r²SCAN", "program": "dft", "energy_above_hull_meV_per_atom": 95}, "notes_on_the_results": {"notes": ["By their coarse meshes of k-points, the list's energies can be several meV off.", "Spins are parallel out to 3.01 Å, and opposed in all of the Fe–Fe pairs at 3.75 Å and in all at 4.81 Å. The spins form alternating (100) layers, 3.0 Å apart.", "This is the lowest state found from 18 collinear starts. The list's distances and energies, per Fe, are from rougher runs with fewer k-points, on the structure relaxed from parallel spins. With the two compared states relaxed and with the full k-points, this state lies 22 meV per Fe below parallel spins. The list leaves out further states, from +167 up."]}}